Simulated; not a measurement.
{"formula": "Rb2Zn5Sb4", "space_group": "Cmcm", "property": "band gap", "method": {"name": "HSE06, without phonons or spin–orbit coupling, but for the values that name the coupling", "program": "dft", "known_error": "In our tests on 27 semiconductors to which it gave under 1 eV, HSE06 missed the measured gap by 0.2 eV on average."}, "notes": ["HSE06's band edges were sought on its k-mesh, at points where the ground state's bands lie at or near their edges, and where its own levels pointed to a narrower gap. So a place that symmetry doesn't fix is usually taken from those bands, and is only rough.", "The change that spin–orbit coupling makes to the gap is from HSE06 made self-consistent with it.", "In our tests on 16 gaps under 4 eV, HSE06 with the coupling was 0.2 eV narrower than measured on average, and it can be 1 eV narrower in an ionic crystal.", "Coordinates of k are in the reciprocal axes of the conventional cell."], "caution": "Some of these results are doubtful; see the notes after them.", "structure": {"cell": {"a": 12.339, "b": 7.53, "c": 12.392}, "sites": [["Rb", "8e", 0.2247, 0, 0], ["Zn", "4c", 0, 0.0064, 0.25], ["Zn", "8f", 0, 0.3426, 0.6102], ["Zn", "8g", 0.1403, 0.3953, 0.25], ["Sb", "8f", 0, 0.2751, 0.0986], ["Sb", "8g", 0.1597, 0.761, 0.25]], "relaxed_in": "r²SCAN+rVV10", "starting_structure": "a measured one from the Crystallography Open Database"}, "values": {"band_gap_eV": 0.19, "gap_type": "indirect", "valence_top_at": "near k = (0, 0, 0.26)", "conduction_bottom_at": "near k = (1, 0.27, 0)", "least_direct_gap_eV": 0.71, "least_direct_gap_at": "near k = (1, 0.24, 0)", "band_gap_with_spin_orbit_eV": 0.0}, "ground_state": {"method": "r²SCAN+rVV10", "program": "dft", "energy_above_hull_meV_per_atom": 0, "band_gap_eV": 0.0, "band_gap_with_spin_orbit_eV": 0.0, "magnetic_order": "none"}, "notes_on_the_results": {"notes": ["With the coupling, any gap is under 0.05 eV.", "The remaining notes are on the crystal's structure and ground state.", "The ground state's bands, in r²SCAN+rVV10, touch or overlap only slightly, and that functional can close a real gap."]}, "run_times": {"this_property": ["HSE06 single point with band energies, 3 runs (22 atoms, 32 k-points): from 40 s (bands at 3 k-points) to 45 s (bands at 5 k-points) on 32 vCPUs (AMD EPYC), summing to 2.1 min.", "HSE06 single point with band energies, 7 runs (22 atoms): from 29 s (12 k-points, bands at 4 k-points) to 50 s (12 k-points, bands at 6 k-points) on 16 vCPUs (AMD EPYC), summing to 4.7 min.", "HSE06+SOC single point with band energies (22 atoms, 16 k-points, bands at 3 k-points): 9.7 min on 8 vCPUs (AMD EPYC).", "Together these used 3.7 vCPU-hours."]}}